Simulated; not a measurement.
{"formula": "Ce2AcUO8", "space_group": "Pmmm", "property": "magnetic ordering temperature, exchange couplings and magnons", "method": {"name": "r²SCAN+U (U = 1 eV on Ce and 1 eV on uranium) fit to collinear orders' energies, with a classical Monte Carlo", "program": "The DFT code and UppASD 6.0.2", "known_error": "Our tests had too few crystals with such spins to give its error."}, "notes": ["These values belong to the calculated collinear order, which may well not be the real one, and another order would have others.", "The couplings are from the energies of collinear orders, with the relaxed crystal held. 14 runs were made, in cells of up to 24 atoms. The k-meshes have 54 to 63 points.", "The Curie–Weiss temperature is much rougher than an ordering temperature, and can have the wrong sign where couplings compete.", "With the same couplings, quantum spins S would have mean-field and Curie–Weiss temperatures (S + 1)/S times as large as these classical ones.", "With a U the couplings and magnons may still be too strong. Classical spins order too low, which can hide that in the temperature.", "The remaining notes are on the crystal's structure and ground state.", "The ground state's moments on uranium are the spins alone, without the orbital moments that spin–orbit coupling brings. The real moments on uranium, and their order, may be quite different, or they may vanish.", "In our tests on UO₂, CeO₂ and CeF₃, the gap in r²SCAN+U was about 1 to 3 eV too narrow (against the measured gaps in Chen and Kaltsoyannis, J. Phys. Chem. C 126, 11426, 2022; Lukens et al., Chemical Science, 2023; and Itoh et al., Journal of Luminescence, 2009).", "With spin–orbit coupling a gap in r²SCAN+U is usually too narrow, so it needn't be nearer the real one than the gap without.", "r²SCAN+U can choose the wrong magnetic order, or give one to a crystal that really has none."], "caution": "Some of these results are doubtful; see the notes after them.", "values": {"neel_temperature_K": null}, "structure": {"cell": {"a": 4.041, "b": 5.512, "c": 7.615}, "sites": [["Ce", "2q", 0, 0, 0.2553], ["Ac", "1f", 0.5, 0.5, 0], ["U", "1h", 0.5, 0.5, 0.5], ["O", "2m", 0, 0.2286, 0], ["O", "2n", 0, 0.2613, 0.5], ["O", "4v", 0.5, 0.2472, 0.2788]], "relaxed_in": "r²SCAN+U (U = 1 eV on Ce and 1 eV on uranium)", "starting_structure": "a calculated one from the Alexandria database"}, "ground_state": {"method": "r²SCAN+U", "program": "dft", "energy_above_hull_meV_per_atom": 49, "magnetic_order": "antiferromagnetic"}, "notes_on_the_results": {"notes": ["Because of the f moments of U, none of the figures below is given as a value.", "They are fitted to E = −Σ J e·e over pairs of unit vectors, so a positive J favours parallel spins. There are 4 couplings, out to 7.6 Å, which take in those of longer bonds. The model lacks a coupling between spins two steps apart along a row of neighbours, at 8.1 Å, which no order in a merely doubled cell can show. The fit misses the energies by 0.00 meV per spin, where those energies span 10 meV per spin. The spins are U 1.0 μB, by the orders' net moments. Spin–orbit coupling is left out, and the functional describes the f moments of U badly, so what follows may be far from the truth.", "The chief couplings in meV, each with the first atom's number of such neighbours and how their spins lie: U–U −5.10 (2 at 4.04 Å, opposed), −0.11 (2 at 5.51 Å, opposed), +0.01 (4 at 6.83 Å, parallel), +0.01 (2 at 7.61 Å, opposed).", "All of one atom's couplings add up to: U +10.4 meV. In such a sum each counts as positive where it favours this order. In the model, parallel spins lie 10 meV per spin above this order, with the structure held.", "Cooled in UppASD, the model ends in another collinear order, 0.01 meV per spin below this order. That gain is 0.2% of the cooled state's energy. In that state the U–U pairs at 7.61 Å that are opposed in this order have a mean cosine of +1.00.", "In a classical Monte Carlo (UppASD) the cooled state orders at 7.0 K, against 40 K in mean field. That state isn't the collinear order that was calculated, but is nearly level with it and has no net moment either. In one direction its order has next to no stiffness, since its layers or chains are hardly coupled or since couplings cancel, and a lone layer or chain of such spins never quite orders. So the Monte Carlo's figure is only an estimate: the temperature at which the order spreads across the finite sample that was simulated, or across one of its layers. Whether and where the real crystal orders would depend on its anisotropy and on quantum fluctuations, which are left out. The Curie–Weiss temperature is −40 K for these classical spins."]}, "run_times": {"this_property": ["r²SCAN+U single point, 14 runs (24 atoms, spin-polarised): from 23 s to 87 s (both of those: 60 k-points) on 16 vCPUs, summing to 13 min.", "UppASD, classical Heisenberg Monte Carlo temperature scan with the model's ground state (2 spins and 10 couplings per cell, supercells of some thousands of spins): 39 s on 16 vCPUs (AMD EPYC).", "Together these used 3.6 vCPU-hours."]}}